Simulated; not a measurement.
{"formula": "AgBiF4", "space_group": "P4/mmm", "property": "point defect", "of": {"defect": "Sn on Bi's site"}, "method": {"name": "r²SCAN supercell at one k-point, searched from several starting structures in PBEsol, corrected for its size, and set against HSE06's band edges", "program": "VASP 6.6.1, with our DFT code for the band edges and the permittivity, and pydefect 0.10.1 for the correction"}, "notes": ["Charges from +1 to −1 were calculated, in a supercell of 48 atoms whose images lie 9.8 Å apart. There, at one mean-value k-point, away from Γ, VASP relaxed nine defect structures with PBEsol, and then, with r²SCAN, the best at each charge that the defect held. A relaxation stops, often at its first step in the second functional, once it is predicted to gain under 4 meV more in the first or 8 meV in the second, and that gain is counted. One that runs out of steps may have up to 50 meV left. The size correction (after Kumagai and Oba) uses a static permittivity of 9 to 75 by axis.", "The band edges are HSE06's, by our DFT code, 3.8 eV apart. Aligned by the mean electrostatic potential, HSE06's valence-band top lies 1.08 eV below r²SCAN's, and its conduction-band bottom 0.45 eV above r²SCAN's, whose gap is 2.28 eV with the supercell's settings. These values leave out spin–orbit coupling, which narrows the ground state's gap by 0.49 eV. Unless it is said below, a deep level stays put while those edges move, so its depth changes by that edge's shift.", "Only the nearest neighbours are listed, so longer bonds may be left out.", "The remaining notes are on the crystal's structure and ground state.", "r²SCAN puts Cu's and Ag's filled d levels too high, so such a compound's gap is typically 1 to 2 eV too narrow, and can close.", "With spin–orbit coupling a gap in r²SCAN is usually too narrow, so it needn't be nearer the real one than the gap without."], "caution": "Some of these results are doubtful; see the notes after them.", "values": {"stable_charges": null, "transition_levels": null, "formation_energy_with_fermi_level_at_valence_band_top_eV": null, "formation_energy_with_fermi_level_in_mid_gap_eV": null}, "structure": {"cell": {"a": 3.957, "c": 5.816}, "sites": [["Ag", "1a", 0, 0, 0], ["Bi", "1d", 0.5, 0.5, 0.5], ["F", "4i", 0, 0.5, 0.2734]], "relaxed_in": "r²SCAN", "starting_structure": "a calculated one, made by putting other elements into a structure from the Materials Project or the Crystallography Open Database and relaxing it with the learned potential PET-OMat"}, "ground_state": {"method": "r²SCAN", "program": "our DFT code", "energy_above_hull_meV_per_atom": 19, "magnetic_order": "none"}, "notes_on_the_results": {"notes": ["The defect's levels aren't settled, since at a charge of +1 a run didn't finish or didn't settle.", "The study goes on without counting those runs of the defect, so none of the numbers below is settled. As the Fermi level rises through the gap, the defect's charge goes from +1 to −1. (+1/−1) lies 2.30 eV above the valence-band top and 1.51 eV below the conduction-band bottom. It takes more than one electron at once (negative U), and there the charge 0 lies 0.54 eV higher. A missing state could only deepen the acceptor level.", "At a charge of −1, it has 8 F at 2.48 to 2.51 Å, where Bi had 8 F at 2.38 Å. At a charge of +1, it has 8 F at 2.14 Å, where Bi had 8 F at 2.38 Å.", "Formation energy, not settled: 1.81 eV with the Fermi level in mid-gap (−0.09 eV at the valence-band top and 0.70 eV at the conduction-band bottom), under the conditions of growth that favour the defect most, with chemical potentials, counted from the elements at 0 K, of −5.93 eV for Sn and −4.47 eV for Bi, in equilibrium with solid AgF from our own calculations, solid AgBi₄F₁₃ (structure by analogy), solid Ag₅F₄ from our own calculations and solid Ag₂SnF₆ from our own calculations. Where the energy is below zero, the defect would form until it had moved the Fermi level. These energies put the crystal 19 meV per atom above its competing phases of other formulas, which is within the functional's error, so it is taken as level with them, which narrows the chemical potentials' range or fixes them.", "At a charge of +1 at least one starting structure didn't settle, or rearranged the whole cell, and is left out."], "on_the_method": {"known_error": "Twenty donors' levels were 0.15 eV from measured ones on average, but the seven deeper than 0.1 eV were 0.4 off and the worst 1.4; formation energies were 0.5 eV off for Schottky and Frenkel pairs, nearly all in halides, and a like calculation of neutral oxygen vacancies was 0.8 eV off."}}, "run_times": {"this_property": ["Our DFT code, r²SCAN single point, 2 runs (6 atoms): 4 s (96 k-points) and 6 s (392 k-points) on 4 vCPUs (AMD EPYC).", "Our DFT code, HSE06 single point with band energies (6 atoms, 108 k-points, bands at 2 k-points): 16 s on 16 vCPUs (Intel Xeon).", "Our DFT code, r²SCAN single point with band energies (6 atoms, 216 k-points, bands at 4 k-points): 4 s on 4 vCPUs (AMD EPYC).", "Our DFT code, r²SCAN DFPT Γ-point phonons, permittivity and Born charges with their ground state (6 atoms, 150 k-points, further k-points of its own for the field's response): 51 s on 4 vCPUs (Intel Xeon).", "pydefect, finite-size charge corrections, 7 runs: 2 to 4 s each on 4 vCPUs (Intel Xeon), summing to 20 s.", "Its runs, timed or not, include those on the perfect crystal, and any on an element, but not those behind its hull of competing phases."]}}